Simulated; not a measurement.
{"formula": "Y2AuIn8", "space_group": "P4/mmm", "property": "orbital make-up of the electronic states", "method": {"name": "r²SCAN, with Löwdin's projections of the states", "program": "our DFT code", "known_error": "In our tests on 61 crystals, our DFT code and VASP agreed within 0.05 eV on a centre and 1 point on a share nine times in ten, but another choice of orbitals often changes a share by 10 to 60% of itself, and typically moves a centre by 0.1 eV, or by 0.3 for an early metal's d and 0.7 for a metal's p."}, "notes": ["Our DFT code projects the states on free atoms' orbitals, made orthogonal by Löwdin's method, and our own script averages over energy, so counts and shares are approximate.", "A shell's centre is the mean energy of the middle 80% of its filled states, over all its element's atoms, and its marks are the means around their 10% and 90% points. Its count includes its share of the bonds, so a formally empty shell has one too.", "Energies are from the Fermi level, and states are counted down to −12 eV, or −17 for Y 4d, In 5s and In 5p. A shell may have gaps between its marks, so its centre is a mean and needn't be a level. Weight in a distant band can pull a mark far out, and the centre too.", "Densities of states are of both spins, and are converged to about 5%, except beside narrow peaks and in dips. Those at the Fermi level are averaged over about 0.1 eV, so beside a steep edge they take in its tail.", "The rest of the states lies in shells that aren't named, such as most elements' outer s, or in no orbital, as between the atoms. Most metals' empty p shells aren't projected on, so their neighbours' counts and shares take in part of that weight.", "The d shell of Y is wide enough to take in part of the neighbours' states, so its weight in the filled states and at the Fermi level can be too high.", "These states are calculated without spin–orbit coupling, which would split Au 5d and In 5p."], "structure": {"cell": {"a": 4.725, "c": 12.076}, "sites": [["Y", "2g", 0, 0, 0.3145], ["Au", "1a", 0, 0, 0], ["In", "2e", 0, 0.5, 0.5], ["In", "2h", 0.5, 0.5, 0.3113], ["In", "4i", 0, 0.5, 0.1312]], "relaxed_in": "r²SCAN", "starting_structure": "a calculated one from the Alexandria database"}, "values": {"filled_shells": {"Y 4d": {"electrons_per_atom": 2.3, "centre_eV": -2.41, "lower_mark_eV": -6.1, "upper_mark_eV": -0.5}, "Au 5d": {"electrons_per_atom": 9.5, "centre_eV": -5.71, "lower_mark_eV": -6.7, "upper_mark_eV": -4.4}, "In 5s": {"electrons_per_atom": 1.1, "centre_eV": -5.67, "lower_mark_eV": -8.7, "upper_mark_eV": -1.7}, "In 5p": {"electrons_per_atom": 2.0, "centre_eV": -3.41, "lower_mark_eV": -7.6, "upper_mark_eV": -0.8}}, "states_at_the_fermi_level_per_eV_per_atom": 0.38, "mean_states_per_eV_per_atom_in_ranges_from_the_fermi_level": {"−1.5 to 0 eV": 0.38, "−0.3 to 0 eV": 0.36, "0 to 0.3 eV": 0.4, "0 to 1.5 eV": 0.44}, "shares_at_the_fermi_level_percent": {"In 5p": 49, "Y 4d": 24, "In 5s": 20, "Au 5d": 3, "the rest": 5}, "states_at_the_fermi_level_per_eV_per_atom_of_its_element": {"Y 4d": 0.49, "Au 5d": 0.11, "In 5s": 0.1, "In 5p": 0.25}}, "ground_state": {"method": "r²SCAN", "program": "our DFT code", "energy_above_hull_meV_per_atom": 43, "magnetic_order": "none"}, "notes_on_the_results": {"notes": ["Within 1.5 eV of the Fermi level the density of states, per eV and atom and averaged over about 0.1 eV, is highest (0.53) at the lower end of that range. Within 1.5 eV of the Fermi level it is lowest (0.34) at −1.05 eV."]}, "run_times": {"this_property": ["Our DFT code, r²SCAN single point with density of states (11 atoms, 192 k-points, 1,176-point k-mesh for the density of states): 15 s on 16 vCPUs (AMD EPYC)."]}}